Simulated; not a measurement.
{"formula": "C10H8BiCl3N2", "space_group": "P-1", "property": "electric field gradients and quadrupole couplings", "method": {"name": "r²SCAN+rVV10", "program": "dft", "known_error": "In our tests on 74 crystals, 83 quadrupole couplings of various elements lay typically 10% from the measured ones, and within 25% four times in five, though small ones can be far off."}, "notes": ["The gradients are for atoms at rest. Vzz is the tensor's principal value of largest size. A coupling is the size of eQVzz/h, for the isotope's tabulated quadrupole moment Q (Stone, IAEA, INDC(NDS)-0833, 2021, and for Bi arXiv:2503.19488). A site's number counts its element's sites in the structure's order. The gradients are calculated with harder PAW data than usual, which can change the gradients at elements other than Bi by about a tenth.", "Spin–orbit coupling is left out, which can move the gradients at and beside Bi. In our tests it moved some heavy elements' by next to nothing, and Bi's in Bi₂Se₃ by over half.", "Our tests had no ²H, and no ¹⁴N in a molecule. Where water or a CH₃, NH₃ or NH₄ group turns, a measured coupling is an average, and can be far smaller."], "caution": "The crystal's structure or ground state is in some doubt; see the notes after the results.", "structure": {"cell": {"a": 8.138, "b": 8.661, "c": 9.724, "alpha": 65.48, "beta": 87.13, "gamma": 87.79}, "sites": [["N", "2i", 0.1612, 0.1221, 0.2186], ["N", "2i", 0.2503, 0.3104, 0.7627], ["H", "2i", -0.0143, 0.2631, 0.2794], ["H", "2i", 0.0921, 0.4002, 0.8867], ["H", "2i", 0.1817, 0.4714, 0.2822], ["H", "2i", 0.2882, 0.6034, 0.8998], ["H", "2i", 0.3523, -0.0079, 0.1629], ["H", "2i", 0.3644, 0.5703, 0.3584], ["H", "2i", 0.4237, 0.2371, 0.6381], ["H", "2i", 0.434, 0.8151, 0.8355], ["Bi", "2i", 0.0373, 0.0974, 0.7629], ["C", "2i", 0.1151, 0.2536, 0.2508], ["C", "2i", 0.2142, 0.4122, 0.8332], ["C", "2i", 0.2267, 0.3686, 0.2539], ["C", "2i", 0.3205, 0.1007, 0.1881], ["C", "2i", 0.3251, 0.5257, 0.84], ["C", "2i", 0.3937, 0.3477, 0.2229], ["C", "2i", 0.3995, 0.3199, 0.6957], ["C", "2i", 0.4392, 0.2103, 0.1882], ["C", "2i", 0.4822, 0.5353, 0.772], ["C", "2i", 0.4824, 0.5709, 0.3018], ["Cl", "2i", 0.1221, 0.6871, 0.4583], ["Cl", "2i", 0.1769, 0.8241, 0.0242], ["Cl", "2i", 0.235, 0.0039, 0.6001]], "relaxed_in": "r²SCAN+rVV10", "starting_structure": "a measured one from the Crystallography Open Database"}, "values": {"sites": {"N1": {"Vzz_1e21_V_per_m2": -5.99, "asymmetry": 0.17, "isotope": "14N", "quadrupole_coupling_size_MHz": 2.96, "highest_NQR_line_MHz": 2.35}, "N2": {"Vzz_1e21_V_per_m2": -6.77, "asymmetry": 0.23, "isotope": "14N", "quadrupole_coupling_size_MHz": 3.35, "highest_NQR_line_MHz": 2.71}, "H1": {"Vzz_1e21_V_per_m2": 2.65, "asymmetry": 0.09, "isotope": "2H", "quadrupole_coupling_size_MHz": 0.183, "highest_NQR_line_MHz": 0.142}, "H2": {"Vzz_1e21_V_per_m2": 2.66, "asymmetry": 0.09, "isotope": "2H", "quadrupole_coupling_size_MHz": 0.184, "highest_NQR_line_MHz": 0.142}, "H3": {"Vzz_1e21_V_per_m2": 2.74, "asymmetry": 0.08, "isotope": "2H", "quadrupole_coupling_size_MHz": 0.189, "highest_NQR_line_MHz": 0.146}, "H4": {"Vzz_1e21_V_per_m2": 2.71, "asymmetry": 0.08, "isotope": "2H", "quadrupole_coupling_size_MHz": 0.187, "highest_NQR_line_MHz": 0.144}, "H5": {"Vzz_1e21_V_per_m2": 2.67, "asymmetry": 0.09, "isotope": "2H", "quadrupole_coupling_size_MHz": 0.185, "highest_NQR_line_MHz": 0.143}, "H6": {"Vzz_1e21_V_per_m2": 2.68, "asymmetry": 0.07, "isotope": "2H", "quadrupole_coupling_size_MHz": 0.186, "highest_NQR_line_MHz": 0.142}, "H7": {"Vzz_1e21_V_per_m2": 2.63, "asymmetry": 0.07, "isotope": "2H", "quadrupole_coupling_size_MHz": 0.182, "highest_NQR_line_MHz": 0.14}, "H8": {"Vzz_1e21_V_per_m2": 2.74, "asymmetry": 0.09, "isotope": "2H", "quadrupole_coupling_size_MHz": 0.19, "highest_NQR_line_MHz": 0.146}, "Bi": {"Vzz_1e21_V_per_m2": 16.7, "asymmetry": 0.55, "Vzz_axis": "towards a neighbouring N", "isotope": "209Bi", "quadrupole_coupling_size_MHz": 170, "highest_NQR_line_MHz": 27.7}, "C1": {"Vzz_1e21_V_per_m2": 3.89, "asymmetry": 0.69}, "C2": {"Vzz_1e21_V_per_m2": 3.61, "asymmetry": 0.64}, "C3": {"Vzz_1e21_V_per_m2": 3.72, "asymmetry": 0.07}, "C4": {"Vzz_1e21_V_per_m2": 3.67, "asymmetry": 0.69}, "C5": {"Vzz_1e21_V_per_m2": 3.69, "asymmetry": 0.05}, "C6": {"Vzz_1e21_V_per_m2": 4.02, "asymmetry": 0.31}, "C7": {"Vzz_1e21_V_per_m2": 3.8, "asymmetry": 0.65}, "C8": {"Vzz_1e21_V_per_m2": 3.87, "asymmetry": 0.12}, "C9": {"Vzz_1e21_V_per_m2": 4.07, "asymmetry": 0.3}, "C10": {"Vzz_1e21_V_per_m2": 3.94, "asymmetry": 0.11}, "Cl1": {"Vzz_1e21_V_per_m2": 13.8, "asymmetry": 0.1, "isotope": "35Cl", "quadrupole_coupling_size_MHz": 27.2, "highest_NQR_line_MHz": 13.6}, "Cl2": {"Vzz_1e21_V_per_m2": -4.59, "asymmetry": 0.05, "isotope": "35Cl", "quadrupole_coupling_size_MHz": 9.08, "highest_NQR_line_MHz": 4.54}, "Cl3": {"Vzz_1e21_V_per_m2": 13.9, "asymmetry": 0.13, "isotope": "35Cl", "quadrupole_coupling_size_MHz": 27.5, "highest_NQR_line_MHz": 13.8}}}, "ground_state": {"method": "r²SCAN+rVV10", "program": "dft", "energy_above_hull_meV_per_atom": 218, "magnetic_order": "none"}, "notes_on_the_results": {"notes": ["By Löwdin's projections, Bi's p orbital along the axis of Vzz holds 0.59 electrons, and the two across it 0.62 each on average. These counts move charge from anions to cations, so they compare only between sites with like neighbours, and to about 0.03 electron. In our tests an imbalance of under 0.2 electron followed the gradient poorly.", "The remaining notes are on the crystal's structure and ground state.", "Spin–orbit coupling narrows the gap in r²SCAN+rVV10 little, if at all. In our tests on such compounds of Pb, Bi or Po, that gap was typically 20 to 30% narrower than HSE06's, which may itself be too wide."]}, "run_times": {"this_property": ["r²SCAN+rVV10 single point with electric field gradients (48 atoms, 72 k-points, 800 eV cutoff): 58 s on 16 vCPUs (AMD EPYC).", "r²SCAN+rVV10 single point (48 atoms, 72 k-points): 39 s on 16 vCPUs (AMD EPYC).", "Together these used 26 vCPU-minutes."]}}